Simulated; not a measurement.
{"formula": "NbZn3Al3", "space_group": "R-3m", "property": "relaxed structure and formation energy", "method": {"name": "r²SCAN", "program": "dft", "known_error": "On alloys and other crystals with few anions or none in our tests, it missed measured formation enthalpies by 0.05 eV per atom and volumes by 1.5% on average. Its competing phases and elements may have used any of our builds. Put on one zero, their energies agreed within 0.13 meV per atom in nine of ten, but about one magnetic run in fifty ended in another state."}, "notes": ["A learned potential took the relaxation's first steps, and DFT finished it. No distortion of lower symmetry was looked for, except any that an order of spins or orbitals brings, so the crystal may be unstable against one.", "The hull is built from a list of measured and predicted phases of these elements, in the same method. Most of those were relaxed by a learned potential and then loosely by DFT, which in a few left the potential's cell as it was.", "In our tests the cohesive energies of 22 transition metals missed by 0.4 eV per atom on average, and a compound carries its elements' errors in proportion.", "The states at the Fermi level are averaged over about 0.1 eV.", "The formation energy is relative to bcc Nb, hcp Zn and fcc Al.", "Our list of phases has no other structure of this formula, so none was compared."], "values": {"formation_energy_eV_per_atom": -0.2, "energy_above_hull_meV_per_atom": 74, "cohesive_energy_eV_per_atom": 3.29, "band_gap_eV": 0.0, "states_at_fermi_level_per_eV_per_atom": 0.22, "unenhanced_sommerfeld_coefficient_mJ_per_K2_per_mol_of_atoms": 0.51, "density_g_per_cm3": 5.2, "volume_Å3_per_atom": 16.89, "magnetic_order": "none", "dimensions_of_bonding": 3, "is_polar": false, "nearest_neighbours_Å": {"Al–Al": 2.73, "Nb–Al": 2.73, "Zn–Zn": 2.73}, "neighbours": {"Nb": "6 Al at 2.73 Å and 6 Zn at 2.78 Å [cuboctahedron]", "Zn": "4 Zn at 2.73 Å, 4 Al at 2.78 Å and 2 Nb at 2.78 Å", "Al": "4 Al at 2.73 Å, 2 Nb at 2.73 Å and 4 Zn at 2.78 Å"}, "lowest_mixture_of_other_formulas": [{"formula": "NbAl3", "space_group": "I4/mmm", "share_of_atoms": 0.571, "formation_energy_eV_per_atom": -0.481, "structure_is_from": "the Materials Project"}, {"formula": "Zn", "share_of_atoms": 0.429}], "energy_above_that_mixture_meV_per_atom": 74}, "structure": {"cell": {"a": 5.465, "c": 13.712}, "sites": [["Nb", "3a", 0, 0, 0], ["Zn", "9d", 0.5, 0, 0.5], ["Al", "9e", 0.5, 0, 0]], "relaxed_in": "r²SCAN", "before_relaxation": {"source": "a guess, made by putting other elements into another crystal's structure, and relaxing or resizing it with learned potentials", "space_group": "R-3m", "cell": {"a": 5.46, "c": 13.699}, "sites": [["Nb", "3a", 0, 0, 0], ["Zn", "9d", 0.5, 0, 0.5], ["Al", "9e", 0.5, 0, 0]]}}, "notes_on_the_results": {"notes": ["The relaxed crystal is itself among the listed phases, one built by analogy with a form of NbZn₃Ga₃.", "No lower state came from starting with parallel or opposed spins."]}, "run_times": {"relaxation_and_ground_state": ["The learned potential PET-MAD, first guess at the structure, which DFT may not use (7 atoms): 17 s on 4 vCPUs (AMD EPYC).", "r²SCAN single point, 7 runs (7 atoms): from 4 s (320 k-points, light settings) to 12 s (320 k-points, spin-polarised, light settings) on 4 vCPUs, summing to 47 s.", "r²SCAN single point, 3 runs (14 atoms, spin-polarised, light settings): from 5 s to 8 s (both of those: 200 k-points) on 16 vCPUs, summing to 21 s.", "r²SCAN relaxation (7 atoms, 7×7×7 k-mesh, 4 steps): 9 s on 4 vCPUs (AMD EPYC).", "r²SCAN relaxation (7 atoms, 9×9×9 k-mesh, 4 steps): 7 s on 16 vCPUs (AMD EPYC).", "r²SCAN single point with band energies (7 atoms, 7×7×7 k-mesh, bands at 189 k-points): 8 s on 4 vCPUs (AMD EPYC).", "Together these used 13 vCPU-minutes."]}}